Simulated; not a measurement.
{"formula": "Cu2ZnGeSe4", "space_group": "I-4", "property": "Seebeck coefficient against doping and temperature", "of": {"carriers": "electrons"}, "method": {"name": "Boltzmann equation at a constant relaxation time, on HSE06's bands with spin–orbit coupling, as our own script fitted them to its levels and r²SCAN's", "program": "The DFT code and BoltzTraP2 26.3.1", "known_error": "In our tests on 16 doped crystals with gaps under 1 eV in r²SCAN, it missed 66 measured coefficients by 20 μV/K in the median, and nine in ten by under 70."}, "notes": ["BoltzTraP2 interpolated the bands from 292 k-points that symmetry leaves distinct, and misses further points near the edges by about 2 meV.", "Each mass is that of one parabolic band with as many electrons and the same conductivity or Seebeck coefficient.", "The values without an axis are for grains of all orientations side by side.", "While one sign of carrier conducts, the coefficient depends on how the relaxation time changes with energy, and not on its length. The second set of values has scattering in proportion to the density of states, which in doped crystals missed measurements by more, nearly always falling short, and sometimes had the wrong sign.", "Doping only moves the Fermi level in the static crystal's bands, which is crude at 10²¹ per cm³. Phonon drag and polarons are left out, and whether the crystal can be so doped or so heated isn't calculated.", "The remaining notes are on the crystal's structure and ground state.", "r²SCAN puts Cu's and Ag's filled d levels too high, so such a compound's gap is typically 0.6 to 1.1 eV too narrow, and can close."], "caution": "Some of these results are doubtful; see the notes after them.", "structure": {"cell": {"a": 5.599, "c": 11.109}, "sites": [["Cu", "2a", 0, 0, 0], ["Cu", "2c", 0, 0.5, 0.25], ["Zn", "2b", 0, 0, 0.5], ["Ge", "2d", 0, 0.5, 0.75], ["Se", "8g", 0.2462, 0.2452, 0.1256]], "relaxed_in": "r²SCAN", "starting_structure": "a calculated one from the Open Quantum Materials Database"}, "values": {"net_doping_per_cm3": [1e+18, 1e+19, 1e+20, 1e+21], "seebeck_coefficient_microvolt_per_K": {"300 K": [-228, -96, -65, null], "600 K": [-370, -209, -119, null], "900 K": [-483, -303, -167, null]}, "seebeck_coefficient_with_scattering_by_density_of_states_microvolt_per_K": {"300 K": [-168, -25, 1, null], "600 K": [-262, -85, 14, null], "900 K": [-341, -153, -12, null]}, "seebeck_coefficient_by_axis_microvolt_per_K": {"a": {"300 K": [-228, -97, -68, null], "600 K": [-374, -214, -126, null], "900 K": [-492, -312, -177, null]}, "c": {"300 K": [-229, -93, -58, null], "600 K": [-362, -198, -103, null], "900 K": [-462, -281, -141, null]}}, "conductivity_over_relaxation_time_1e18_per_ohm_m_s": {"300 K": [0.21, 1.8, 9.9, null], "600 K": [0.16, 1.4, 9.0, null], "900 K": [0.11, 1.1, 7.8, null]}, "conductivity_over_relaxation_time_by_axis_1e18_per_ohm_m_s": {"a": {"300 K": [0.21, 1.8, 10, null], "600 K": [0.16, 1.4, 9.6, null], "900 K": [0.12, 1.1, 8.5, null]}, "c": {"300 K": [0.21, 1.8, 8.9, null], "600 K": [0.16, 1.4, 7.8, null], "900 K": [0.1, 0.95, 6.4, null]}}, "undoped_seebeck_coefficient_microvolt_per_K": {"600 K": -534, "900 K": -308}, "undoped_seebeck_coefficient_with_scattering_by_density_of_states_microvolt_per_K": {"600 K": -823, "900 K": -542}, "undoped_seebeck_coefficient_by_axis_microvolt_per_K": {"a": {"600 K": -550, "900 K": -335}, "c": {"600 K": -503, "900 K": -250}}, "undoped_conductivity_over_relaxation_time_1e18_per_ohm_m_s": {"600 K": 0.00021, "900 K": 0.011}, "undoped_conductivity_over_relaxation_time_by_axis_1e18_per_ohm_m_s": {"a": {"600 K": 0.00021, "900 K": 0.011}, "c": {"600 K": 0.00021, "900 K": 0.01}}, "undoped_carriers_of_each_sign_per_cm3": {"600 K": 1000000000000000.0, "900 K": 7e+16}, "fermi_level_above_the_conduction_band_bottom_eV": {"300 K": [0.01, 0.12, 0.27, null], "600 K": [-0.07, 0.07, 0.25, null], "900 K": [-0.2, -0.01, 0.2, null]}, "conductivity_mass_in_electron_masses": {"300 K": [0.13, 0.16, 0.28, null], "600 K": [0.17, 0.2, 0.31, null], "900 K": [0.25, 0.27, 0.36, null]}, "seebeck_mass_in_electron_masses": {"300 K": [0.12, 0.16, 0.48, null], "600 K": [0.19, 0.24, 0.48, null], "900 K": [0.31, 0.35, 0.52, null]}, "highest_power_factor_over_relaxation_time_1e10_W_per_m_K2_s": {"300 K": 4.2, "600 K": 13, "900 K": 24}, "doping_at_that_power_factor_per_cm3": {"300 K": 1e+20, "600 K": 2e+20, "900 K": 3e+20}, "seebeck_coefficient_at_that_power_factor_microvolt_per_K": {"300 K": -65, "600 K": -102, "900 K": -122}, "with_a_coefficient_of_at_least_100_microvolt_per_K": {"highest_power_factor_over_relaxation_time_1e10_W_per_m_K2_s": {"300 K": 1.6}, "doping_at_that_power_factor_per_cm3": {"300 K": 8e+18}, "seebeck_coefficient_at_that_power_factor_microvolt_per_K": {"300 K": -101}}, "gap_of_these_bands_eV": 0.99}, "ground_state": {"method": "r²SCAN", "program": "dft", "energy_above_hull_meV_per_atom": 3, "magnetic_order": "none"}, "notes_on_the_results": {"notes": ["The bands are r²SCAN's, corrected by a fit to HSE06's own levels at 36 k-points. Near the edges the fit misses a point that is left out of it by about 5 meV, on average.", "The bands have a gap of 0.99 eV, against a gap of 0.28 eV in r²SCAN with spin–orbit coupling. HSE06 was made self-consistent on a thin k-mesh, which can widen a narrow gap by about 0.05 eV.", "Within 0.3 eV of their bottom, the conduction bands have minima at Γ (one valley) and at the zone-boundary point k = (0.5, 0.5, 0) (2 valleys, 0.18 eV higher). Here k is in the reciprocal axes of the conventional cell. Valleys with a barrier of under 15 meV between them count as one.", "The undoped values hang on the gap, and the coefficient above all on the assumption that electrons and holes have the same relaxation time. At 600 and 900 K they hold only for a perfect crystal, since a real one's defects can outnumber so few carriers. At 600 K the coefficient can be tens of μV/K off, since the sums count no state over 18 kT from the Fermi level. At 300 K the gap is too wide for the sums to give them.", "A null Seebeck coefficient at one doping is where the Fermi level would lie over 0.5 eV beyond the gap, which wasn't calculated.", "The highest power factor is sought among the dopings of 10¹⁷ to 10²¹ per cm³ that give the coefficient the carriers' own sign, and leave the Fermi level within 0.5 eV of the gap. At 300 K its coefficient is under 100 μV/K in size, so the carriers' own conduction of heat would leave a poor thermoelectric."]}, "run_times": {"this_property": ["r²SCAN+SOC single point with band energies, 9 runs (8 atoms, 128 k-points): from 11 s (bands at 6 k-points) to 23 s (bands at 62 k-points) on 16 vCPUs (AMD EPYC), summing to 2.8 min.", "Gaussian-process model of a hybrid's correction to the bands, 3 runs: 2 s each on 4 vCPUs (Intel Xeon), summing to 6 s.", "HSE06+SOC single point with band energies, 2 runs (8 atoms, 3×3×3 k-mesh, light settings): 92 s (bands at 12 k-points) and 2.5 min (bands at 18 k-points) on 16 vCPUs (AMD EPYC).", "BoltzTraP2, band interpolation and Boltzmann transport (8 atoms, 10 bands, 292 irreducible k-points): 13 s on 4 vCPUs (Intel Xeon).", "BoltzTraP2, band interpolation and search for valleys (8 atoms, 10 bands, 292 irreducible k-points): 12 s on 4 vCPUs (Intel Xeon).", "Together these used 1.8 vCPU-hours."]}}